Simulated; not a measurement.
{"material": "CrP₂ on GaN(10-10)", "family": "contacts to nitride semiconductors", "design": {"semiconductor": "GaN", "face": "(10-10)", "contact": "CrP2"}, "name": "CrP₂ on GaN(10-10)", "semiconductor": "GaN", "semiconductor_face": "(10-10)", "contact": "CrP2", "contact_structure": "relaxed from COD 2107004", "contact_space_group": "C2/m", "spin": "none, so any magnetic order is left out", "terminating_element": null, "segregated_element": null, "method": "Periodic cells of alternating semiconductor and contact, each with two interfaces and its own orientation of the contact, which takes the strain. The learned potential PET-MAD chose each cell's endings and arrangement. Our DFT code then relaxed all but the semiconductor's middle in r²SCAN (PAW, 480 eV). A barrier joins r²SCAN's Fermi level to the bulk's HSE06 band edges through the electrostatic potential in that middle, with spin–orbit coupling in the valence edge. It and the interface energy are means of the cell's two interfaces. The interface energy is against the bulk semiconductor and the strained contact, whose strain energy is the learned potential's, at the chemical potentials given, which are in the middle of any range that is left free, and against the pure element for any added atoms. That with no reservoir has each cell at the potentials that favour it least, of those that the two crystals allow. A relaxation has settled once its forces are under 0.12 eV/Å and the next step promises under 0.03 eV, or once they are under 0.35 eV/Å and two steps have gained under 0.03 eV.", "check_against_measurements": {"summary": "This method failed its comparison with measurements on such contacts. Against published electron barriers of 13 contacts on GaN and AlN, it was 1.16 eV off (root mean square), though studies of n-type and p-type layers differ by more than that among themselves. Within one study, the difference between two contacts was 1.00 eV off, which is worse than the 0.42 eV of predicting none. AlGaN₂, BN, most compounds and interface energies are unchecked. That comparison came before the search was made to favour stoichiometric faces, and a rerun of most of its cases was still worse than predicting none. The calculated gaps of GaN and AlN are 3.15 and 5.61 eV, against a measured 3.43 (Liu et al., MRS Proceedings) and 6.02 (Physical Review B 82, 075208, 2010). So these values are this method's, and aren't known to be a real contact's.", "properties": {}}, "notes": ["with one cell, the barrier is that of the arrangement found, and another search could give a different one", "every interface is clean and at 0 K; the search lets the outer 3 to 4 Å of each crystal mix, which for a reactive metal can take up most or all of the contact, as that may be only 11 Å thick", "the search is short and can miss the lowest arrangement, and the barriers have no image lowering or band bending", "the k-mesh is shifted to leave out the zone's centre, so states at a band's very edge aren't sampled; a negative barrier means that the Fermi level lies in the band, and its size is rough", "VASP supplied the band edges' small steps from the k-mesh to the true extrema, and the spin–orbit shift", "in choosing the cells, any more or less N than a stoichiometric face has was priced at whichever end of the semiconductor's range of chemical potentials favours it least"], "electron_barrier_eV": 1.01, "hole_barrier_eV": 2.14, "hse06_band_gap_eV": 3.15, "interface_energy_J_per_m2": 1.69, "interface_energy_with_no_reservoir_J_per_m2": 1.75, "values_are": "means over the cells", "cells_without_a_result": 0, "barrier_standard_error_eV": 0.27, "barrier_standard_error_is": "from the 0.27 eV by which such a contact's cells usually scatter", "chemical_potentials_against_the_elements_eV": {"Ga": -0.65, "N": -0.65, "Cr": -0.66, "P": -0.33}, "cells": [{"contact_face": "(110)", "contact_strains_percent": [-2.4, -6.2], "area_angstrom2": 49.7, "formula": "Cr19Ga48N48P37", "electron_barrier_eV": 1.01, "hole_barrier_eV": 2.14, "interface_energy_J_per_m2": 1.69, "rough_electron_barriers_at_the_semiconductors_upper_and_lower_faces_from_the_field_in_its_middle_eV": [1.13, 0.89], "k_mesh": [4, 4, 1], "largest_force_eV_per_angstrom": 0.096, "relaxation_settled": true, "thickest_mixed_layer_angstrom": 0.0, "contact_atoms": 56, "contact_atoms_over_3.6_angstrom_from_the_semiconductors": 39, "structure_from_the_learned_potential": {"lattice_angstrom": [[3.188, 5.194, 0.0], [-6.377, 5.194, 0.0], [-1.754, -1.854, 36.279]], "species": ["P", "P", "P", "P", "Cr", "Cr", "P", "P", "Cr", "P", "Cr", "P", "P", "P", "N", "Ga", "Ga", "N", "N", "Ga", "Ga", "N", "Ga", "N", "N", "Ga", "N", "N", "Ga", "Ga", "Ga", "N", "N", "N", "Ga", "Ga", "N", "Ga", "Ga", "N", "Ga", "N", "Ga", "N", "Ga", "N", "Ga", "N", "Ga", "N", "Ga", "N", "Ga", "N", "Ga", "N", "Ga", "N", "Ga", "N", "Ga", "N", "Ga", "N", "Ga", "N", "Ga", "N", "Ga", "N", "Ga", "N", "Ga", "N", "Ga", "N", "Ga", "N", "Ga", "N", "Ga", "N", "Ga", "N", "Ga", "N", "Ga", "Ga", "Ga", "N", "N", "N", "N", "Ga", "Ga", "Ga", "N", "N", "Ga", "N", "N", "N", "Ga", "Ga", "N", "N", "Ga", "Ga", "Ga", "N", "P", "Cr", "P", "P", "Cr", "Cr", "P", "P", "P", "P", "P", "P", "Cr", "Cr", "P", "P", "Cr", "Cr", "P", "P", "P", "P", "Cr", "Cr", "P", "P", "P", "P", "Cr", "Cr", "P", "P", "P", "P", "Cr", "Cr", "P", "P", "P", "P", "Cr", "Cr"], "cartesian_positions_angstrom": [[0.838, 4.454, -14.588], [-2.398, 7.048, -14.596], [0.126, 6.758, -14.049], [-3.093, 9.336, -13.895], [-0.983, 8.608, -13.504], [2.193, 6.032, -13.408], [-1.993, 4.11, -13.232], [-5.197, 6.809, -13.181], [-1.618, 6.196, -12.595], [-3.827, 5.387, -12.319], [1.574, 3.61, -12.21], [0.437, 5.54, -12.028], [-0.779, 2.78, -11.981], [-2.33, 8.104, -11.702], [-1.501, 3.182, -10.345], [-1.6, 5.278, -10.236], [-4.734, 5.251, -10.098], [1.6, 3.227, -10.094], [-1.705, 8.485, -10.092], [1.586, 5.142, -9.963], [0.004, 7.765, -9.335], [0.016, 0.66, -9.218], [0.02, 2.608, -9.2], [-0.028, 5.829, -9.14], [-3.154, 5.813, -9.139], [-3.246, 7.76, -9.118], [-3.18, 3.217, -7.456], [-0.014, 3.233, -7.367], [-3.177, 10.386, -7.335], [-3.173, 5.168, -7.327], [-0.018, 5.194, -7.315], [-3.195, 8.436, -7.323], [1.598, 5.828, -6.442], [-4.777, 5.832, -6.439], [-1.608, 2.588, -6.455], [-1.579, 7.785, -6.451], [-1.599, 5.831, -6.413], [-4.794, 7.79, -6.419], [-1.595, 5.19, -4.579], [-1.599, 3.232, -4.619], [-4.782, 5.192, -4.589], [-1.587, 8.431, -4.616], [1.596, 5.197, -4.589], [1.59, 3.241, -4.598], [-3.188, 2.599, -3.682], [0.0, 5.836, -3.682], [-3.188, 7.792, -3.682], [-3.188, 5.836, -3.682], [0.0, 2.599, -3.682], [0.0, 0.642, -3.682], [0.0, 5.196, -1.841], [0.0, 3.239, -1.841], [-3.188, 5.196, -1.841], [-3.188, 3.239, -1.841], [0.0, 0.002, -1.841], [-3.188, 8.433, -1.841], [-1.594, 2.599, -0.92], [1.594, 5.836, -0.92], [-1.594, 7.792, -0.92], [-1.594, 5.836, -0.92], [1.594, 2.599, -0.92], [-4.783, 5.836, -0.92], [1.594, 5.196, 0.92], [1.594, 3.239, 0.92], [-1.594, 5.196, 0.92], [-1.594, 3.239, 0.92], [-4.783, 5.196, 0.92], [-1.594, 8.433, 0.92], [0.0, 2.599, 1.841], [0.0, 0.642, 1.841], [-3.188, 2.599, 1.841], [0.0, 5.836, 1.841], [-3.188, 7.792, 1.841], [-3.188, 5.836, 1.841], [0.0, 0.002, 3.682], [-3.188, 8.433, 3.682], [0.0, 5.196, 3.682], [0.0, 3.239, 3.682], [-3.188, 5.196, 3.682], [-3.188, 3.239, 3.682], [1.592, 2.599, 4.59], [-4.791, 5.836, 4.6], [-1.592, 2.597, 4.593], [1.591, 5.835, 4.61], [-1.591, 7.796, 4.595], [-1.587, 5.84, 4.598], [-1.57, 5.194, 6.42], [-4.81, 5.203, 6.43], [1.585, 5.196, 6.443], [1.588, 3.24, 6.434], [-1.585, 3.24, 6.44], [-1.576, 8.438, 6.45], [-3.187, 5.858, 7.271], [-3.183, 7.811, 7.327], [0.022, 7.767, 7.354], [0.001, 2.604, 7.357], [-0.029, 0.647, 7.392], [0.005, 5.817, 7.409], [-3.159, 5.164, 9.032], [-3.211, 8.463, 9.166], [-3.101, 3.241, 9.19], [0.028, 3.244, 9.225], [3.082, 5.205, 9.246], [0.043, 5.228, 9.288], [-4.762, 5.773, 9.958], [-1.659, 5.952, 9.971], [-4.757, 7.742, 10.045], [-1.564, 8.014, 10.146], [-1.542, 2.626, 10.229], [1.574, 5.851, 10.344], [-2.117, 5.846, 11.627], [-4.411, 5.292, 11.72], [-0.876, 4.155, 12.183], [-4.131, 7.542, 12.372], [1.407, 5.356, 12.451], [-1.773, 7.969, 12.634], [-2.911, 9.873, 13.126], [0.255, 7.18, 13.176], [-3.58, 4.314, 13.686], [-0.518, 1.667, 13.703], [0.589, 4.373, 14.303], [-2.576, 6.972, 14.403], [-4.729, 6.214, 14.401], [-1.538, 3.554, 14.426], [-1.22, 5.606, 15.288], [-4.419, 8.249, 15.3], [0.939, 6.394, 15.329], [-2.239, 9.024, 15.322], [-0.128, 0.524, 15.955], [-3.328, 3.1, 15.977], [-0.839, 2.758, 16.558], [-4.034, 5.358, 16.549], [-5.126, 7.244, 17.25], [-1.94, 4.631, 17.246], [-2.971, 8.038, 17.245], [0.216, 5.419, 17.244], [-1.614, 6.677, 18.132], [1.576, 4.085, 18.157], [-2.64, 2.267, 18.137], [-5.829, 4.878, 18.161], [-0.537, 1.563, 18.833], [-3.726, 4.156, 18.834], [-1.254, 3.803, 19.434], [-4.444, 6.413, 19.434], [0.846, 3.108, 20.089], [-2.342, 5.698, 20.057], [-3.377, 9.093, 20.103], [-0.175, 6.484, 20.079], [-2.0, 7.755, 20.969], [1.186, 5.161, 21.031], [-3.022, 3.309, 20.984], [0.154, 0.732, 21.01]]}, "structure_relaxed_in_r2scan": {"lattice_angstrom": [[3.188, 5.194, 0.0], [-6.377, 5.194, 0.0], [-1.71, -1.916, 36.266]], "species": ["P", "P", "P", "P", "Cr", "Cr", "P", "P", "Cr", "P", "Cr", "P", "P", "P", "N", "Ga", "Ga", "N", "N", "Ga", "Ga", "N", "Ga", "N", "N", "Ga", "N", "N", "Ga", "Ga", "Ga", "N", "N", "N", "Ga", "Ga", "N", "Ga", "Ga", "N", "Ga", "N", "Ga", "N", "Ga", "N", "Ga", "N", "Ga", "N", "Ga", "N", "Ga", "N", "Ga", "N", "Ga", "N", "Ga", "N", "Ga", "N", "Ga", "N", "Ga", "N", "Ga", "N", "Ga", "N", "Ga", "N", "Ga", "N", "Ga", "N", "Ga", "N", "Ga", "N", "Ga", "N", "Ga", "N", "Ga", "N", "Ga", "Ga", "Ga", "N", "N", "N", "N", "Ga", "Ga", "Ga", "N", "N", "Ga", "N", "N", "N", "Ga", "Ga", "N", "N", "Ga", "Ga", "Ga", "N", "P", "Cr", "P", "P", "Cr", "Cr", "P", "P", "P", "P", "P", "P", "Cr", "Cr", "P", "P", "Cr", "Cr", "P", "P", "P", "P", "Cr", "Cr", "P", "P", "P", "P", "Cr", "Cr", "P", "P", "P", "P", "Cr", "Cr", "P", "P", "P", "P", "Cr", "Cr"], "cartesian_positions_angstrom": [[0.845, 4.479, -14.671], [-2.386, 7.057, -14.662], [0.121, 6.734, -14.066], [-3.121, 9.324, -13.915], [-0.995, 8.573, -13.511], [2.201, 6.016, -13.43], [-1.976, 4.093, -13.25], [-5.172, 6.806, -13.229], [-1.594, 6.209, -12.632], [-3.811, 5.385, -12.321], [1.578, 3.562, -12.149], [0.44, 5.48, -12.075], [-0.755, 2.76, -11.987], [-2.293, 8.124, -11.699], [-1.496, 3.205, -10.318], [-1.604, 5.295, -10.267], [-4.726, 5.27, -10.105], [1.601, 3.239, -10.05], [-1.694, 8.496, -10.072], [1.581, 5.168, -9.98], [0.02, 7.781, -9.337], [0.019, 0.671, -9.212], [0.013, 2.621, -9.194], [-0.032, 5.847, -9.139], [-3.15, 5.835, -9.136], [-3.235, 7.778, -9.113], [-3.178, 3.225, -7.441], [-0.013, 3.244, -7.35], [-3.176, 10.396, -7.347], [-3.172, 5.178, -7.339], [-0.02, 5.204, -7.327], [-3.192, 8.447, -7.306], [1.598, 5.834, -6.438], [-4.776, 5.838, -6.434], [-1.608, 2.594, -6.455], [-1.576, 7.791, -6.452], [-1.599, 5.839, -6.407], [-4.792, 7.795, -6.42], [-1.595, 5.192, -4.585], [-1.6, 3.235, -4.608], [-4.782, 5.194, -4.596], [-1.586, 8.434, -4.607], [1.596, 5.199, -4.596], [1.59, 3.243, -4.589], [-3.188, 2.599, -3.682], [0.0, 5.836, -3.682], [-3.188, 7.792, -3.682], [-3.188, 5.836, -3.682], [0.0, 2.599, -3.682], [0.0, 0.642, -3.682], [0.0, 5.196, -1.841], [0.0, 3.239, -1.841], [-3.188, 5.196, -1.841], [-3.188, 3.239, -1.841], [0.0, 0.002, -1.841], [-3.188, 8.433, -1.841], [-1.594, 2.599, -0.92], [1.594, 5.836, -0.92], [-1.594, 7.792, -0.92], [-1.594, 5.836, -0.92], [1.594, 2.599, -0.92], [-4.783, 5.836, -0.92], [1.594, 5.196, 0.92], [1.594, 3.239, 0.92], [-1.594, 5.196, 0.92], [-1.594, 3.239, 0.92], [-4.783, 5.196, 0.92], [-1.594, 8.433, 0.92], [0.0, 2.599, 1.841], [0.0, 0.642, 1.841], [-3.188, 2.599, 1.841], [0.0, 5.836, 1.841], [-3.188, 7.792, 1.841], [-3.188, 5.836, 1.841], [0.0, 0.002, 3.682], [-3.188, 8.433, 3.682], [0.0, 5.196, 3.682], [0.0, 3.239, 3.682], [-3.188, 5.196, 3.682], [-3.188, 3.239, 3.682], [1.591, 2.598, 4.598], [-4.791, 5.836, 4.591], [-1.591, 2.596, 4.6], [1.591, 5.835, 4.601], [-1.592, 7.796, 4.604], [-1.586, 5.84, 4.589], [-1.572, 5.193, 6.424], [-4.81, 5.201, 6.433], [1.583, 5.196, 6.446], [1.585, 3.242, 6.429], [-1.586, 3.24, 6.434], [-1.581, 8.438, 6.448], [-3.188, 5.858, 7.259], [-3.19, 7.808, 7.337], [0.021, 7.771, 7.365], [-0.001, 2.608, 7.372], [-0.028, 0.651, 7.376], [0.003, 5.82, 7.4], [-3.157, 5.175, 9.039], [-3.227, 8.463, 9.162], [-3.103, 3.251, 9.181], [0.026, 3.253, 9.224], [3.077, 5.206, 9.244], [0.037, 5.234, 9.297], [-4.767, 5.774, 9.93], [-1.658, 5.972, 9.96], [-4.768, 7.731, 10.061], [-1.568, 8.019, 10.149], [-1.548, 2.652, 10.254], [1.571, 5.861, 10.326], [-2.128, 5.887, 11.637], [-4.44, 5.271, 11.72], [-0.898, 4.176, 12.2], [-4.176, 7.487, 12.413], [1.387, 5.425, 12.435], [-1.799, 8.049, 12.617], [-2.95, 9.957, 13.136], [0.245, 7.254, 13.206], [-3.614, 4.368, 13.739], [-0.553, 1.692, 13.714], [0.57, 4.4, 14.269], [-2.613, 7.004, 14.399], [-4.766, 6.254, 14.416], [-1.568, 3.587, 14.444], [-1.226, 5.65, 15.267], [-4.435, 8.307, 15.297], [0.927, 6.419, 15.334], [-2.25, 9.054, 15.329], [-0.137, 0.543, 15.955], [-3.337, 3.106, 15.985], [-0.854, 2.77, 16.549], [-4.04, 5.382, 16.554], [-5.131, 7.257, 17.228], [-1.948, 4.637, 17.233], [-2.978, 8.021, 17.224], [0.208, 5.397, 17.22], [-1.594, 6.683, 18.121], [1.598, 4.103, 18.153], [-2.624, 2.252, 18.134], [-5.808, 4.865, 18.144], [-0.512, 1.543, 18.798], [-3.708, 4.13, 18.802], [-1.239, 3.771, 19.396], [-4.426, 6.394, 19.401], [0.869, 3.071, 20.052], [-2.325, 5.656, 20.029], [-3.349, 9.036, 20.08], [-0.154, 6.421, 20.05], [-1.953, 7.707, 20.952], [1.238, 5.143, 21.025], [-2.981, 3.25, 20.957], [0.206, 0.681, 20.976]]}}], "notes_on_the_results": {"notes": ["the search could add or remove atoms at the chemical potentials given, as if from a reservoir, and the interface energy includes what that gained; had the two crystals been their only source, with pure elements left over, the same cells would give 1.75 J/m², or less if those elements reacted in turn"]}, "run_times": ["structure search with the learned potential PET-MAD (152 atoms): 511 s on 16 vCPUs (Intel Xeon).", "r²SCAN relaxation in our DFT code (152 atoms): 207 s on 16 vCPUs (Intel Xeon).", "r²SCAN single point in our DFT code (152 atoms): 992 s on 16 vCPUs (Intel Xeon)."]}